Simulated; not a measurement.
{"formula": "Au(SeO3)Cl", "space_group": "P-1", "property": "point defect", "of": {"defect": "interstitial Li"}, "method": {"name": "HSE06 supercell at one k-point, with the atoms held where r²SCAN+rVV10 left them after a search in PBEsol, and corrected for its size", "program": "VASP 6.6.1, with our DFT code for the band gap and the permittivities, and pydefect 0.10.1 for the correction"}, "notes": ["Charges from +1 to −1 were calculated, in a supercell of 72 atoms whose images lie 10.8 Å apart. There, at one mean-value k-point, away from Γ, VASP relaxed six defect structures with PBEsol, and then, with r²SCAN+rVV10, the best at each charge that the defect held. A relaxation stops, often at its first step in the second functional, once it is predicted to gain under 4 meV more in the first or 8 meV in the second, and that gain is counted. One that runs out of steps may have up to 50 meV left. The size correction (after Kumagai and Oba) uses a static permittivity of 4.0 to 8.3 by axis.", "Only its likeliest places were calculated, so a lower one may have been missed. Only the nearest neighbours are listed, so longer bonds may be left out.", "The remaining notes are on the crystal's structure and ground state.", "In our tests on compounds of Rh, Ir, Pd, Pt or Au with oxygen or a halogen, the gap in r²SCAN+rVV10 was typically 30 to 50% narrower than HSE06's, which may itself be too wide."], "caution": "Some of these results are doubtful; see the notes after them.", "structure": {"cell": {"a": 4.171, "b": 9.725, "c": 10.543, "alpha": 80.25, "beta": 87.65, "gamma": 86.92}, "sites": [["Au", "1a", 0, 0, 0], ["Au", "1b", 0, 0, 0.5], ["Au", "2i", 0.003, 0.5801, 0.1864], ["Se", "2i", 0.2212, 0.7134, 0.8982], ["Se", "2i", 0.3072, 0.1337, 0.7263], ["Cl", "2i", 0.2719, 0.1992, 0.432], ["Cl", "2i", 0.357, 0.497, 0.654], ["O", "2i", 0.0288, 0.7628, 0.2457], ["O", "2i", 0.0864, 0.0043, 0.6831], ["O", "2i", 0.0695, 0.3982, 0.1261], ["O", "2i", 0.0886, 0.1706, 0.0699], ["O", "2i", 0.3447, 0.6468, 0.0502], ["O", "2i", 0.3766, 0.0459, 0.8788]], "relaxed_in": "r²SCAN+rVV10", "starting_structure": "a measured one from the Crystallography Open Database"}, "values": {"host_band_gap_eV": 2.75, "stable_charges": [1, 0], "further_charges_may_be_stable": true, "transition_levels": [{"charges": "+1/0", "above_valence_band_eV": 2.18, "below_conduction_band_eV": 0.57}]}, "ground_state": {"method": "r²SCAN+rVV10", "program": "our DFT code", "energy_above_hull_meV_per_atom": 0, "magnetic_order": "none"}, "notes_on_the_results": {"notes": ["VASP then ran HSE06 on two of the defect's structures and on the perfect cell, with the atoms held. Those are the states that were stable in r²SCAN or might become so, and the hybrid hasn't tested any other charge. The valence-band top is the perfect cell's highest level, moved by r²SCAN's step from its k-point to the true top, and the gap of 2.8 eV is HSE06's by our DFT code. These values leave out spin–orbit coupling, which hardly changes the ground state's gap.", "As the Fermi level rises through the gap, the defect's charge goes from +1 to 0. (+1/0) lies 2.18 eV above the valence-band top and 0.57 eV below the conduction-band bottom. No negative state was found to be stable in the gap (but no starting structure put a second electron into the first one's distortion).", "Counting from the valence-band top, the study from r²SCAN+rVV10's energies, in the same gap, has (+1/0) at 1.93 eV. That study's energy at a charge of 0 isn't plain r²SCAN's, whose self-interaction tends to spread a carrier. The trapped electron's energy is taken from its orbital, as calculated in the same structure without that carrier. Not all of that study's levels are settled.", "At a charge of +1, it has 1 O at 2.15 Å and 4 Cl at 2.48 to 2.77 Å. At a charge of 0, with one unpaired electron and 53% of the atoms' spin on one Au, it has 1 O at 2.11 Å and 4 Cl at 2.41 to 2.92 Å.", "With self-interaction taken out, the study in r²SCAN traps an electron 0.82 eV from the conduction-band bottom, at a charge of 0. Methods can differ by half an eV or more on such a carrier, even on one structure.", "HSE06 often makes so wide a gap too narrow, by a few tenths of an eV or, in the widest, by over 2 eV, so levels may lie further from one edge or both than is given, and one just inside the true gap may be missed."], "on_the_method": {"known_error": "This sort of defect wasn't checked systematically, but donors' levels deeper than 0.1 eV were 0.3 eV from measured ones on average, and anion vacancies' 0.5 eV."}}, "run_times": {"this_property": ["Our DFT code, r²SCAN single point (24 atoms, 24 k-points): 25 s on 4 vCPUs (AMD EPYC).", "Our DFT code, r²SCAN single point (24 atoms, 96 k-points): 20 s on 16 vCPUs (AMD EPYC).", "Our DFT code, r²SCAN single point with band energies, 3 runs (24 atoms, 24 k-points): from 13 s (bands at 30 k-points) to 21 s (bands at 109 k-points) on 16 vCPUs (AMD EPYC), summing to 54 s.", "Our DFT code, HSE06 single point with band energies (24 atoms, 24 k-points, bands at 1 k-point): 4.6 min on 16 vCPUs (Intel Xeon).", "Our DFT code, r²SCAN single point with band energies (24 atoms, 56 k-points, bands at 4 k-points): 14 s on 16 vCPUs (Intel Xeon).", "Our DFT code, r²SCAN DFPT Γ-point phonons, permittivity and Born charges with their ground state (24 atoms, 40 k-points, further k-points of its own for the field's response): 4.0 min on 16 vCPUs (Intel Xeon).", "pydefect, finite-size charge corrections, 12 runs: 2 to 5 s each on 4 vCPUs, summing to 32 s.", "Its runs, timed or not, include those on the perfect crystal, and the semilocal search for the defect's structures."]}}